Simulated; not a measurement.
{"formula": "MgHfZn4", "space_group": "P6/mmm", "property": "surface energy and work function", "of": {"face": "(0 0 0 1)", "terminations": ["2 Zn, with Hf at 1.44 Å beneath it as cut", "Mg, with 2 Zn at 1.66 Å beneath it as cut"]}, "method": {"name": "r²SCAN on a slab", "program": "dft", "known_error": "In our r²SCAN tests, work functions were 0.2 eV too low on average and up to 0.7 (37 faces of 16 crystals), and five elements' mean surface energies within 21% of measurement; compounds' are untested."}, "notes": ["The surface stress is rough: in our test on one face of a metal, it went from 0.8 to 1.9 N/m with the mesh and the thickness.", "The cut breaks 37.4 Mg–Zn (2.99 Å) and 6.2 Mg–Hf (3.09 Å) bonds per nm², for the two new faces together.", "The slab's two sides differ, so its energy and stress are their means, and any pair of numbers is in the order of the terminations.", "The slab is bare and stoichiometric. A learned potential (PET-OMat) chose its cut and starting positions, from which r²SCAN relaxed it, with its middle held. A reconstruction may have been missed, and no other thickness was tried.", "The values leave out spin–orbit coupling."], "structure": {"cell": {"a": 4.303, "c": 6.186}, "sites": [["Mg", "1a", 0, 0, 0], ["Hf", "1b", 0, 0, 0.5], ["Zn", "4h", "1/3", "2/3", 0.2678]], "relaxed_in": "r²SCAN", "starting_structure": "a guess, made by putting other elements into another crystal's structure, and relaxing or resizing it with learned potentials", "slab": {"atoms": 18, "thickness_A": 18.6, "surface_cell": {"a": 4.3, "b": 4.3, "gamma": 120.0}}}, "values": {"mean_surface_energy_J_per_m2": 1.1, "work_function_eV": [4.57, 3.54], "mean_tensile_surface_stress_averaged_over_directions_N_per_m": 0.6, "outer_atoms_move_out_from_slab_middle_A": [{"Zn": -0.02}, {"Mg": -0.12}]}, "ground_state": {"method": "r²SCAN", "program": "dft", "energy_above_hull_meV_per_atom": 0, "magnetic_order": "none"}, "notes_on_the_results": {"notes": ["Another cut of this face gives 1.16 J/m²."]}, "run_times": {"this_property": ["The learned potential PET-OMat, first guess at the structure, which DFT may not use (6 atoms): 10 s on 4 vCPUs (AMD EPYC).", "The learned potential PET-OMat, screening and relaxations of candidate slabs, 3 runs (at most 112 atoms): from 31 s (1 face) to 4.1 min (13 faces) on 16 vCPUs, summing to 5.2 min.", "r²SCAN relaxation in a fixed cell, 4 runs (cell with vacuum): from 11 s (18 atoms, 81 k-points, 4 steps) to 42 s (30 atoms, 36 k-points, 4 steps) on 16 vCPUs, summing to 99 s.", "r²SCAN single point, 4 runs: from 14 s (6 atoms, 1,859 k-points) to 70 s (6 atoms, 2,184 k-points) on 4 vCPUs, summing to 3.0 min.", "r²SCAN single point, 4 runs: from 22 s (24 atoms, 117 k-points, cell with vacuum) to 43 s (36 atoms, 104 k-points, cell with vacuum) on 16 vCPUs, summing to 2.2 min.", "Together these used 2.7 vCPU-hours.", "These runs were for 4 cuts of its faces together."]}}